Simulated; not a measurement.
{"title": "The binding of Rh–H pairs in Cu", "host": {"structure": "face-centred cubic", "space_group": "Fm-3m (225)", "sites_in_the_supercell": 108, "its_shortest_side_Å": 10.7}, "method": "Plane-wave PAW DFT in VASP 6.6.1, at 0 K and with no zero-point energy, in one periodic supercell of the ideal crystal. The learned potential PET-MAD proposed starts, and r²SCAN relaxed them. PBEsol and RPBE are single points on those structures, scaled to each one's own volume, and might themselves prefer others. All three share r²SCAN's corrections for a denser k-mesh and for elastic images. Relaxations were at a fixed lattice, at 420 eV on a 2×2×2 shifted mesh. The pairs' began shaken, and any symmetry that they nearly ended with was then made exact. The guests' values are from final single points at 500 eV, on a 4×4×4 shifted mesh, with Gaussian smearing of 0.2 eV extrapolated to none. The denser mesh is 6×6×6 shifted, with r²SCAN's density held, so VASP warns of its stress and forces, which aren't used. The potential relaxed 33 placings of the pair, and r²SCAN 4 of those: the nearest few, and the potential's lowest. So a lower form, or a bound one further apart, can have been missed. Sites are compared without the correction for images, with a replaced atom going to the bulk. Alone, Rh was relaxed with spin. No lone moment over 0.15 μB lasted, and the pairs ran without spin. A run with spin began with a few cycles of PBEsol+U, which aren't meant to converge, so that its moments started full. No value has a U.", "definitions": "A binding energy is the total energy of the two lone guests' cells, less that of the pair's cell and the perfect one, so it's positive where they attract. It's corrected for each cell's elastic energy with its periodic images, by point dipoles in an anisotropic continuum, from r²SCAN's stresses and stiffness in all three methods. Each guest is on the site that r²SCAN found lowest for it alone, of those listed as tried, and may shift in a pair. Only the lowest place of each sort is given, and another, such as a second kind of void, can lie within 0.03 eV. The host lacks only the atoms that the guests replace. No further vacancy, antisite or third guest takes part, and nothing precipitates, though any of those may lie far lower. Spins are collinear, with no spin–orbit coupling. A relaxation volume is that by which the free crystal would swell, and a moment is that in the atom's own sphere. A guest's neighbours are the host's atoms up to 0.35 Å beyond its nearest. A lone guest's offset of under 0.1 Å from its site may only be left from a shaken start.", "lab_check": "Pairs of a substitutional and an interstitial guest missed our mark against measurements. For O with Ti, V and Ta in Nb, r²SCAN binds too weakly by 0.19, 0.14 and 0.24 eV (27, 25 and 80%), so its mean error is 37% of their mean binding, where the mark was 30%. The signs and the order are right. Those measurements (Lauf and Altstetter, Acta Metall. 27, 1979) rest on a model of trapping in alloys of a few per cent. No other host, and no interstitial but O, was checked.", "known_errors": "The cell's size is probably the largest error. Going from 108 to 256 atoms moved r²SCAN's binding energy of the closest pair by 0.004 eV (2%) for Al–Al in Cu and 0.005 (10%) for Cu–Cu in Al, but by 0.08 (48%) for Ti–O in Al, whose greatest fell by 0.06 (60%). So one of under about 0.1 eV may be the cell's, even where the methods agree. Relaxing at the coarser settings can leave 0.02 eV, which is 20% of a weak binding of 0.1 eV. In five cases, denser meshes moved r²SCAN's by up to 0.024 eV (at most 14% of a case's largest), and the other two methods', with the shared correction, by up to 0.04 (at most 42%). In two, a higher cutoff with harder datasets moved them by up to 0.008 eV (5%). Those tests moved a lone guest's relaxation volume by up to 1.3 Å³ (20%). A harder search with the same potential, from another seed, found no lower pair in 6 of 6 cases. All these tests were in Al or Cu, but for one of the self-consistent mesh in Mo. Halving the smearing moves a binding energy by 0.005 eV on average (5% of a weak one), and by up to 0.025. No second code has repeated these values.", "host's_volume_per_atom_Å³": {"r²SCAN": 11.39, "PBEsol": 11.31, "RPBE": 12.41}, "lone_guests_in_r²SCAN": {"Rh": {"site": "in place of Cu", "neighbours_Å": "12 Cu at 2.56", "off_its_site_Å": 0.0, "Bader_charge": -0.43, "moment_μB": 0.0, "relaxation_volume_Å³": 3.2, "principal_elastic_dipoles_eV": [3.2, 3.2, 3.2]}, "H": {"site": "between the sites", "other_sites_tried_eV_above_it": {"off-centre in a vacancy of Cu": 0.87}, "neighbours_Å": "6 Cu at 1.83", "Bader_charge": -0.28, "relaxation_volume_Å³": 2.7, "principal_elastic_dipoles_eV": [2.7, 2.7, 2.7]}}, "pairs": [{"distance_Å": 1.67, "binding_energy_eV": {"r²SCAN": 0.006, "PBEsol": -0.045, "RPBE": 0.077}, "of_which_the_corrections_eV": {"for_images": 0.009, "to_the_densest_mesh": 0.007}, "r²SCAN": {"shared_neighbours": 3, "change_in_relaxation_volume_Å³": 1.5, "host's_largest_move_Å": 0.13, "Rh": {"neighbours_Å": "3 Cu at 2.54, 6 Cu at 2.57, 3 Cu at 2.69", "off_its_site_Å": 0.06, "Bader_charge": -0.34}, "H": {"neighbours_Å": "3 Cu at 1.66", "Bader_charge": -0.23}}}, {"distance_Å": 1.73, "binding_energy_eV": {"r²SCAN": 0.213, "PBEsol": 0.212, "RPBE": 0.251}, "of_which_the_corrections_eV": {"for_images": 0.005, "to_the_densest_mesh": 0.013}, "r²SCAN": {"shared_neighbours": 4, "host's_largest_move_Å": 0.08, "Rh": {"neighbours_Å": "4 Cu at 2.55, 4 Cu at 2.57, 4 Cu at 2.62", "off_its_site_Å": 0.03, "Bader_charge": -0.39}, "H": {"neighbours_Å": "4 Cu at 1.86, 1 Cu at 1.92", "Bader_charge": -0.22}}}, {"distance_Å": 3.18, "binding_energy_eV": {"r²SCAN": -0.041, "PBEsol": -0.04, "RPBE": -0.031}, "of_which_the_corrections_eV": {"for_images": 0.004, "to_the_densest_mesh": -0.002}, "r²SCAN": {"shared_neighbours": 3, "change_in_relaxation_volume_Å³": 0.1, "host's_largest_move_Å": 0.05, "Rh": {"neighbours_Å": "3 Cu at 2.54, 6 Cu at 2.56, 3 Cu at 2.59", "off_its_site_Å": 0.04, "Bader_charge": -0.44}, "H": {"neighbours_Å": "3 Cu at 1.80, 3 Cu at 1.86", "Bader_charge": -0.27}}}, {"distance_Å": 4.0, "binding_energy_eV": {"r²SCAN": 0.027, "PBEsol": 0.025, "RPBE": 0.037}, "of_which_the_corrections_eV": {"for_images": 0.004, "to_the_densest_mesh": 0.001}, "r²SCAN": {"shared_neighbours": 1, "change_in_relaxation_volume_Å³": 0.1, "host's_largest_move_Å": 0.05, "Rh": {"neighbours_Å": "1 Cu at 2.54, 1 Cu at 2.55, 8 Cu at 2.56, 2 Cu at 2.57", "off_its_site_Å": 0.01, "Bader_charge": -0.43}, "H": {"neighbours_Å": "1 Cu at 1.81, 1 Cu at 1.82, 4 Cu at 1.83", "Bader_charge": -0.28}}}], "greatest_binding_energy_of_these_eV": {"r²SCAN": 0.213, "PBEsol": 0.212, "RPBE": 0.251}, "the_methods'_agreement": {"r²SCAN's_lowest_form_within_0.15_Å_of_the_closest": "attracts in r²SCAN, PBEsol and RPBE", "each_method's_lowest_form": "attracts in r²SCAN, PBEsol and RPBE", "methods_that_prefer_another_form_than_r²SCAN's_by_over_0.02_eV": "none"}, "pairing_constant": {"about": "The number of pairs over the product of the lone guests' numbers, all three counted per host atom, in a dilute solution at equilibrium. It's summed over the listed forms that bind, each by its number of orientations, and has no vibrational or magnetic entropy, so it's good only to an order of magnitude at best. It's less sure where a lone guest rattles on its site, as F does in Cu, whose 24 orientations could as well count as one. The guests may not move fast enough to reach it.", "log10_at_100_°C": {"r²SCAN": 3.7, "PBEsol": 3.6, "RPBE": 4.2}, "log10_at_400_°C": {"r²SCAN": 2.5, "PBEsol": 2.4, "RPBE": 2.7}}, "atoms_near_r²SCAN's_lowest_pair_Å": "Rh 0.00 0.00 0.00; H 0.00 0.00 1.73; Cu 1.86 0.00 1.84; Cu -1.86 0.00 1.84; Cu 0.00 1.86 1.84; Cu 0.00 -1.86 1.84; Cu 0.00 0.00 3.64; Cu 1.82 0.00 -1.79; Cu -1.82 0.00 -1.79; Cu 0.00 1.82 -1.79; Cu 0.00 -1.82 -1.79; Cu 1.82 1.82 0.02; Cu -1.82 1.82 0.02; Cu 1.82 -1.82 0.02; Cu -1.82 -1.82 0.02; Cu 1.80 1.80 3.62; Cu -1.80 1.80 3.62; Cu 1.80 -1.80 3.62; Cu -1.80 -1.80 3.62", "run_times": ["a reference's energy against its size, by r²SCAN in VASP (1 atoms): 138 s on 32 vCPUs (AMD EPYC).", "a reference's energy against its size, by PBEsol in VASP (1 atoms): 50 s on 32 vCPUs (AMD EPYC).", "a reference's energy against its size, by RPBE in VASP (1 atoms): 55 s on 32 vCPUs (AMD EPYC).", "a relaxation by r²SCAN at the quick settings, in VASP, 11 runs (108 to 109 atoms): 539 to 2,841 s each on 32 vCPUs (AMD EPYC, Intel Xeon).", "the strained host, for its stiffness, by r²SCAN in VASP, 6 runs (1 atoms): 391 to 592 s each on 32 vCPUs (AMD EPYC).", "tests of the perfect cell for a distortion and a moment, by r²SCAN in VASP (108 atoms): 4,659 s on 32 vCPUs (AMD EPYC).", "a single point by r²SCAN at the final settings, and on a denser mesh with its density held, in VASP, 8 runs (108 to 109 atoms): 1,331 to 10,674 s each on 32 vCPUs (AMD EPYC).", "a search with the learned potential PET-MAD, 6 runs: 44 to 148 s each on 8 vCPUs (AMD EPYC, Intel Xeon).", "a single point by PBEsol at the final settings, in VASP, 7 runs (108 to 109 atoms): 366 to 1,539 s each on 32 vCPUs (AMD EPYC, Intel Xeon).", "a single point by RPBE at the final settings, in VASP, 7 runs (108 to 109 atoms): 449 to 2,206 s each on 32 vCPUs (AMD EPYC, Intel Xeon)."]}